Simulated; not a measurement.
{"series": "Sharp joins with Al2Mo-terminated Al5Mo(0001)", "what_changes": "the other conductor, and with it the match of the lattices", "about": "These values are gathered from the members' own records, and the series may have further members that aren't given here. A pair of members is compared in the methods that have both. The methods disagree on it if two put it in opposite orders, each by more than any stated margin, and it's otherwise too close to tell if one is within that margin. Signs are counted likewise. A percentage is null where the mean size is within the margin. Agreement between methods doesn't show that they're right.", "quantities": [{"quantity": "the specific resistance at 300 K, in fΩ m²", "methods_and_checks": ["Landauer transmission at zero bias between perfect leads, by plane-wave DFT, with every method on one structure. The value is 1/G − (1/G₁ + 1/G₂)/2, where G₁ and G₂ are the ballistic conductances of the two leads alone. This method missed its lab check. On sharp joins of 27 pairs of elemental metals, the main method differed from the resistances measured in cold, mostly sputtered multilayers by a factor of 1.8 on average, with 16 too high, and several off by over threefold. A magnet counted by a quarter of the sum of its two spins' resistances. Without the 4 pairs that mix most in those samples the mean factor was 1.6. Where two pairs' measurements differ by over 75%, it ordered them rightly 83% of the time. Through a layer of h-BN it was many orders of magnitude under the one measurement, whose transferred sheet may not have been in clean contact. We found no usable measurement for a conducting liner, a residue or a compound's join."], "members": [{"member": "Cu(111)", "note": "4:1 cells of Cu:Al5Mo, with their closest rows 28° apart and strains of up to 1.6%. In r²SCAN, PBEsol and LAK: a crystal's potential in the slab strays from its bulk's by over 0.15 eV somewhere, so the slab may be too short. Other forms, in r²SCAN: 10.1 (0.01 J/m² higher).", "r²SCAN": 7.54, "PBEsol": 7.46, "LAK": 7.54}, {"member": "Mo(110)", "note": "15:5 cells of Mo:Al5Mo, with their closest rows 0° apart and strains of up to 2.7%. Other forms, in r²SCAN: 3.26 (0.04 J/m² higher).", "r²SCAN": 3.11, "PBEsol": 3.1, "LAK": 3.12}, {"member": "Ru(0001)", "note": "3:1 cells of Ru:Al5Mo, with their closest rows 0° apart and strains of up to 2.3%. In r²SCAN, PBEsol and LAK: a crystal's potential in the slab strays from its bulk's by over 0.15 eV somewhere, so the slab may be too short. Other forms, in r²SCAN: 7.96 (0.01 J/m² higher).", "r²SCAN": 8.19, "PBEsol": 8.02, "LAK": 8.42}], "agreement": {"margin": 0.02, "all methods": {"on_each_member's_sign": {"agree": 3, "disagree": 0}, "on_each_pair's_order": {"agree": 3, "disagree": 0}}, "PBEsol against r²SCAN": {"on_each_member's_sign": {"agree": 3, "disagree": 0}, "on_each_pair's_order": {"agree": 3, "disagree": 0}, "mean_difference": -0.0867, "mean_absolute_difference_as_percent_of_the_mean_size": 1.4, "mean_absolute_difference_in_changes_between_members_as_percent_of_their_mean_size": 3.1}, "LAK against r²SCAN": {"on_each_member's_sign": {"agree": 3, "disagree": 0}, "on_each_pair's_order": {"agree": 3, "disagree": 0}, "mean_difference": 0.08, "mean_absolute_difference_as_percent_of_the_mean_size": 1.3, "mean_absolute_difference_in_changes_between_members_as_percent_of_their_mean_size": 4.5}}}, {"quantity": "the work of adhesion (the least, where several interfaces were parted), in J/m²", "methods_and_checks": ["Plane-wave DFT, at 0 K, with the other methods as single points. Works of adhesion missed our lab check, on 12 similar pairs, nearly all with Cu. Clean cells at 0 K differed from the measurements, most of which were made hot, by 99% of their size on average (10 too high)."], "members": [{"member": "Cu(111)", "note": "4:1 cells of Cu:Al5Mo, with their closest rows 28° apart and strains of up to 1.6%.", "r²SCAN": 2.97, "PBEsol": 3.12, "RPBE": 2.32}, {"member": "Mo(110)", "note": "15:5 cells of Mo:Al5Mo, with their closest rows 0° apart and strains of up to 2.7%.", "r²SCAN": 4.36, "PBEsol": 4.52, "RPBE": 3.76}, {"member": "Ru(0001)", "note": "3:1 cells of Ru:Al5Mo, with their closest rows 0° apart and strains of up to 2.3%.", "r²SCAN": 4.75, "PBEsol": 4.98, "RPBE": 4.07}], "agreement": {"margin": 0.05, "all methods": {"on_each_member's_sign": {"agree": 3, "disagree": 0}, "on_each_pair's_order": {"agree": 3, "disagree": 0}}, "PBEsol against r²SCAN": {"on_each_member's_sign": {"agree": 3, "disagree": 0}, "on_each_pair's_order": {"agree": 3, "disagree": 0}, "mean_difference": 0.18, "mean_absolute_difference_as_percent_of_the_mean_size": 4.5, "mean_absolute_difference_in_changes_between_members_as_percent_of_their_mean_size": 4.5}, "RPBE against r²SCAN": {"on_each_member's_sign": {"agree": 3, "disagree": 0}, "on_each_pair's_order": {"agree": 3, "disagree": 0}, "mean_difference": -0.643, "mean_absolute_difference_as_percent_of_the_mean_size": 16.0, "mean_absolute_difference_in_changes_between_members_as_percent_of_their_mean_size": 4.5}}}]}